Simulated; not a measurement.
{"formula": "LiCmTi2O6", "space_group": "Pmc2_1", "property": "band gap", "method": {"name": "HSE06, without phonons or spin–orbit coupling, but for the values that name the coupling", "program": "dft", "known_error": "We have no test on such magnets, and in our tests on four magnetic dioxides of actinides HSE06 missed the measured gap by 0.3 eV on average."}, "notes": ["HSE06's band edges were sought on its k-mesh, at points where the ground state's bands lie at or near their edges, and where its own levels pointed to a narrower gap. So a place that symmetry doesn't fix is usually taken from those bands, and is only rough.", "That is with the moments along c, and is only an estimate, since a magnet's band edges may be other states in the two methods.", "Coordinates of k are in the reciprocal axes of the conventional cell.", "The remaining notes are on the crystal's structure and ground state.", "Nearly all the compounds of Cm from which the hull is built are copies of like elements' compounds, so a missing competing phase is likelier than usual.", "r²SCAN can choose the wrong magnetic order, or give one to a crystal that really has none."], "structure": {"cell": {"a": 7.596, "b": 5.311, "c": 5.543}, "sites": [["Li", "2a", 0, 0.2088, 0], ["Cm", "2b", 0.5, 0.2335, 0.0735], ["Ti", "4c", 0.2337, 0.2642, 0.6], ["O", "2a", 0, 0.1515, 0.6302], ["O", "2b", 0.5, 0.3323, 0.6512], ["O", "4c", 0.2118, 0.4397, 0.9369], ["O", "4c", 0.3004, 0.0437, 0.353]], "relaxed_in": "r²SCAN", "starting_structure": "a guess, made by putting other elements into another crystal's structure, with its cell estimated from like compounds, by learned potentials and a fit to DFT's volumes"}, "values": {"band_gap_eV": 4.18, "gap_type": "indirect", "valence_top_at": "zone-boundary point k = (0.5, 0, 0.5)", "conduction_bottom_at": "near k = (0, 0.14, 0.14)", "least_direct_gap_eV": 4.24, "least_direct_gap_at": "near k = (0.33, 0, 0)", "band_gap_with_spin_orbit_eV": 3.63}, "ground_state": {"method": "r²SCAN", "program": "dft", "energy_above_hull_meV_per_atom": 7, "band_gap_eV": 2.61, "band_gap_with_spin_orbit_eV": 2.05, "magnetic_order": "antiferromagnetic"}, "notes_on_the_results": {"notes": ["The gap with spin–orbit coupling is HSE06's, less the 0.55 eV that the coupling takes from the gap in r²SCAN on this structure."]}, "run_times": {"this_property": ["HSE06 single point with band energies (20 atoms, 32 k-points, bands at 3 k-points, spin-polarised): 4.6 min on 16 vCPUs (Intel Xeon)."]}}